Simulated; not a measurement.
{"formula": "Ag4Co2F9", "space_group": "C2/c", "property": "band gap", "method": {"name": "HSE06, without phonons or spin–orbit coupling", "program": "dft", "known_error": "In our tests on 44 magnetic insulators of 3d metals, HSE06 missed the measured gap, mostly an edge of absorption, by 0.7 eV on average, and was usually too wide."}, "notes": ["HSE06 can hold up moments and open a false gap in a compound that is really a metal, as many with one d electron or a mixed valence are.", "The remaining notes are on the crystal's structure and ground state.", "r²SCAN+U can choose the wrong magnetic order, or give one to a crystal that really has none."], "caution": "The crystal's structure or ground state is in some doubt; see the notes after the results.", "structure": {"cell": {"a": 10.217, "b": 5.782, "c": 14.356, "beta": 91.43}, "sites": [["Ag", "8f", 0.167, 0.0259, 0.1966], ["Ag", "8f", 0.1741, 0.0024, 0.4823], ["Co", "8f", 0, 0.4737, 0.8526], ["F", "4e", 0, 0.2689, 0.25], ["F", "8f", 0.0103, 0.1836, 0.5793], ["F", "8f", 0.1239, 0.3385, 0.7531], ["F", "8f", 0.1486, 0.3593, 0.0974], ["F", "8f", 0.1572, 0.386, 0.4082]], "relaxed_in": "r²SCAN+U (U = 2.3 eV on Co)", "starting_structure": "a calculated one from the Alexandria database"}, "values": {"band_gap_eV": 0.29, "gap_type": "direct", "valence_top_at": "Γ", "conduction_bottom_at": "Γ", "least_direct_gap_eV": 0.29, "sizes_of_the_largest_moments_within_atomic_spheres_μB": {"Co": 2.91}}, "ground_state": {"method": "r²SCAN+U", "program": "dft", "energy_above_hull_meV_per_atom": 56, "band_gap_eV": 0.0, "magnetic_order": "ferromagnetic", "kind_of_order_is_decided_in_this_method": false}, "notes_on_the_results": {"notes": ["Both edges belong to the minority spin.", "The remaining notes are on the crystal's structure and ground state.", "The crystal's relaxation began in space group P-1 with 30 atoms in the primitive cell, and ended within 0.03 Å of the higher symmetry of space group C2/c.", "The magnetic order is undecided, since the lowest states are too close to rank with confidence.", "The ground state's Fermi level lies about 0.2 eV below a gap of about 1.6 eV, with 2 holes between them for every 30 atoms.", "The crystal comes out as a metal with its U, which suits insulators: a U favours moments, and an order of charges or orbitals that would open a gap can be missed."]}, "run_times": {"this_property": ["HSE06 single point with band energies, 3 runs (30 atoms, 50 k-points, spin-polarised): from 3.2 min (bands at 7 k-points) to 7.5 min (bands at 16 k-points) on 32 vCPUs (Intel Xeon), summing to 17 min.", "PBEsol+U single point, 2 runs (30 atoms, 9 k-points, spin-polarised): 42 to 62 s each on 4 vCPUs (Intel Xeon).", "PBEsol+U search for the lowest filling of the orbitals (30 atoms, 9 k-points, spin-polarised, light settings): 16 min on 4 vCPUs (Intel Xeon).", "Together these used 10 vCPU-hours."]}}